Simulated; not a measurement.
{"formula": "BaMg9Pt2", "space_group": "I4_1/amd", "property": "plasma frequency and Fermi velocity", "method": {"name": "r²SCAN", "program": "The DFT code and BoltzTraP2 26.3.1", "known_error": "In our tests on 28 metals, its plasma frequencies missed the measured ones by 13% in the median and were mostly too high, most of all in the magnets Fe and FeSn, at 1.7 and 2.6 times the measured."}, "notes": ["BoltzTraP2 interpolated the bands from 5515 irreducible k-points. The sums over the Fermi surface are at 300 K, without spin–orbit coupling. The plasma frequency is Drude's, unscreened. All electrons are taken to have one mean free path λ, which isn't calculated. Correlations that make electrons heavier are left out."], "values": {"plasma_frequency_eV": 3.05, "rms_fermi_velocity_1e5_m_per_s": 3.51, "resistivity_times_mean_free_path_1e-16_ohm_m2": 20.8, "lowest_plasma_frequency_eV": 2.87, "highest_plasma_frequency_eV": 3.14, "resistivity_times_mean_free_path_along_best_axis_1e-16_ohm_m2": 20.0, "resistivity_times_mean_free_path_along_worst_axis_1e-16_ohm_m2": 22.6}, "structure": {"origin_choice": 2, "cell": {"a": 11.749, "c": 7.767}, "sites": [["Ba", "4a", 0, 0.75, 0.125], ["Mg", "4b", 0, 0.25, 0.375], ["Mg", "32i", 0.1237, 0.0507, 0.2012], ["Pt", "8d", 0, 0, 0.5]], "relaxed_in": "r²SCAN", "starting_structure": "a calculated one from the Alexandria database"}, "ground_state": {"method": "r²SCAN", "program": "dft", "energy_above_hull_meV_per_atom": 23, "magnetic_order": "none"}, "notes_on_the_results": {"notes": ["The plasma frequency is 3.14 eV in the ab plane and 2.87 along c, with a root mean square of 3.05. On their own k-mesh, these sums have 0.65 states per eV and atom at the Fermi level.", "The resistivity times λ is 20.0 × 10⁻¹⁶ Ω m² in the ab plane and 22.6 along c, with a harmonic mean of 20.8."]}, "run_times": {"this_property": ["r²SCAN single point with band energies, 19 runs (24 atoms, 96 k-points): from 11 s (bands at 26 k-points) to 2.0 min (bands at 919 k-points) on 16 vCPUs, summing to 20 min.", "BoltzTraP2, band interpolation and Boltzmann transport, 6 runs (24 atoms, 10 bands): from 2 s (26 irreducible k-points) to 31 s (1,881 irreducible k-points) on 4 vCPUs (AMD EPYC), summing to 54 s.", "BoltzTraP2, band interpolation and Boltzmann transport (24 atoms, 10 bands, 5,515 irreducible k-points): 3.5 min on 32 vCPUs (AMD EPYC).", "Together these used 7.3 vCPU-hours."]}}